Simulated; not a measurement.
{"formula": "SnTa(PO4)3", "space_group": "R3c", "property": "piezoelectric response", "method": {"name": "r²SCAN, from the Berry phases and stresses of strained cells, the Born charges and the vibrations at Γ, at 0 K", "program": "dft", "known_error": "In our tests of r²SCAN on three crystals like wurtzite, d₃₃ was 2 to 20% from the measured one, and a soft crystal's coefficients, or those whose electrons' and atoms' parts largely cancel, can be much further off."}, "notes": ["The values leave out spin–orbit coupling.", "The remaining notes are on the crystal's structure and ground state.", "In a wide-gap oxide of Ti, V, Nb, Ta, Mo or W, the gap in r²SCAN is typically 0 to 15% below the measured edge of absorption, by our tests."], "values": {"largest_longitudinal_e_C_per_m2": null, "largest_longitudinal_d_pC_per_N": null, "largest_shear_d_pC_per_N": null, "size_of_hydrostatic_d_pC_per_N": null, "largest_longitudinal_g_mV_m_per_N": null, "largest_thickness_coupling_k2_percent": null, "largest_shear_thickness_coupling_k2_percent": null, "largest_clamped_film_e31f_C_per_m2": null, "largest_harvesting_figure_GPa": null, "e_C_per_m2": null, "d_pC_per_N": null}, "structure": {"cell": {"a": 8.667, "c": 22.494}, "sites": [["Sn", "6a", 0, 0, -0.0002], ["Ta", "6a", 0, 0, 0.212], ["P", "18b", 0.002, 0.2861, 0.1046], ["O", "18b", 0.0377, 0.2012, 0.7609], ["O", "18b", 0.0401, 0.2094, 0.0498], ["O", "18b", 0.1566, 0.4716, 0.1138], ["O", "18b", 0.1674, 0.4683, 0.826]], "relaxed_in": "r²SCAN", "starting_structure": "a calculated one from the Materials Project"}, "ground_state": {"method": "r²SCAN", "program": "dft", "energy_above_hull_meV_per_atom": 0, "magnetic_order": "none"}, "notes_on_the_results": {"notes": ["No reliable coefficients were found. A vibration at Γ is imaginary, at 48i cm⁻¹, so in r²SCAN the crystal would distort, unless zero-point motion or heat holds it. The response to a strain is given only at a minimum. That vibration's kinetic energy is 96% O. Moving the atoms along the vibration at 48i cm⁻¹ would lower the space group to R3."]}, "run_times": {"this_property": ["r²SCAN DFPT Γ-point phonons, permittivity and Born charges with their ground state (34 atoms, 25 k-points, further k-points of its own for the field's response): 1.9 min on 16 vCPUs (Intel Xeon)."]}}